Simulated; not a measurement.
{"case": "F as an interstitial at the interface of NiSi₀.₅Ge₀.₅(010) on Si₀.₅Ge₀.₅(001)", "method": "The results below are calculated by density functional theory, and not measured. Each follows the name of its functional. The learned potential PET-MAD relaxed 345 starting structures. From its lowest, the roomiest holes and displacements of the best, r²SCAN in our DFT code (PAW, 500 eV, Gaussian smearing of 0.1 eV) relaxed 34 to 0.02 eV/Å on a shifted 3×3 k-mesh, and gave the listed sites' values on 5×5. The slab has a dipole correction. Its two ends are held, at the distance that PET-MAD's relaxation or else the clean cell gave, unless r²SCAN's stress across it was over 0.3 GPa and so reset that. HSE06, also in our DFT code, ran on the whole cell at r²SCAN's structures. Its value is its difference from r²SCAN on 3×3, added to r²SCAN's. Taking that on 2×2 instead moves the energies and shifts that are given by up to 0.10 eV. For 5 of HSE06's sites our DFT code warned that a state with a gap or unpaired electrons might lie lower, which wasn't pursued. Band edges are the bulk crystal's in the same functional, placed in the cell by the potential at its atoms. For the lower density, only each region's lowest site, and any undistorted rival of a distorted one, were relaxed again by r²SCAN in a wider cell, with spin where they had it and values on 3×3. The meshes leave a change of under about 0.03 eV between the densities unresolved. A site has spin only where a moment is given. Nothing has spin–orbit coupling.", "check_against_measurements": "This method failed its check against measurements: r²SCAN missed 14 segregation and partition energies at silicides and germanides by 0.46 eV (root mean square), against 0.28 eV for guessing zero, though nearly all of those rest on one study each and about half weren't at equilibrium. Its shifts at the lowest site missed 22 measured changes in the effective barrier, mostly at unknown densities of dopant, by 0.26 eV, against 0.29 eV for guessing no change, and had the right sign for only 11 of the 15 that were 0.1 eV or more. No measurement tested the segregation energy from the semiconductor's interior, which site is lowest, the barriers themselves, or any value in HSE06 or at the lower density.", "numerical_checks": "In 24 cases at contacts, r²SCAN single points in VASP came within 0.08 eV of our DFT code's for one segregation energy each and any shift, and a finer k-mesh moved those by up to 0.04 eV. A longer search found no lower site for that energy but for a form of Se in Si that only a dense sheet can take. A slab thinner by a fifth moved four dopants' energies at one contact by up to 0.07 eV from the semiconductor's interior and 0.13 eV from the metal's.", "limits": "This is one ordered interface at 0 K, with one dopant atom in each cell. It has no steps, dislocations, vacancies, clusters or second phases, which can dominate a real sample, and nothing tests whether so much of the dopant would dissolve.", "interface": "Calculated figures here are r²SCAN's, unless another method is named. NiSi₀.₅Ge₀.₅ (MnP type, with a = 5.21, b = 3.38 and c = 5.72 Å before straining) is laid with its (010) face on Si₀.₅Ge₀.₅(001), and its [1 0 0] direction along the semiconductor's [1 0 0]. The semiconductor has r²SCAN's own lattice, and the contact is strained to fit it, by +6.4% along that direction and −3.0% across it. This orientation was picked because it fits a small cell, and needn't be the one in which a real film grows. The SiGe is an ordered stand-in for the random alloy, in which every atom has two Si and two Ge neighbours. The contact's Si and Ge are ordered too. The Si₀.₅Ge₀.₅ ends in a plane of 2 Ge and 2 Si. The next plane has 2 Si, and the one over it 4 Ni, 2 Si and 2 Ge. At the interface, 2 Si lie off the contact's own sites, and are counted with it. The bonds from the semiconductor to the contact, up to 1.2 times the sum of the covalent radii, are 4 Si–Ni of 2.39 to 2.43 Å, 2 Ge–Si of 2.46 Å, 2 Ge–Ni of 2.46 Å and 2 Si–Si of 2.36 to 2.37 Å. The slab has 29 Å of the semiconductor under 16 Å of the contact. The contact's far face is held on the strained crystal's sites, and is bare. Hydrogen closes every bond of the semiconductor's far face. The learned potential PET-MAD searched over where each crystal ends and how the two lie, with single atoms of Ni and Si added or removed, and r²SCAN relaxed 10 of its lowest structures. The lowest of those was taken. Short anneals with that potential then found no lower arrangement of the same atoms. The search may have missed a lower structure, and kept only abrupt ones, so any mixing or further reaction of the two crystals is left out. The structure wasn't compared with a measured one.", "definitions": "The segregation energy is that of the cell with F on the lowest site found at the interface, less that with it on the lowest found in one side's interior, both as an interstitial. It is negative where the dopant prefers the interface, which reaches from about 3.8 Å under the boundary to 4.1 Å over it. The boundary is the height at which Si₀.₅Ge₀.₅, below, meets NiSi₀.₅Ge₀.₅. The energies in sites count from that lowest site at the interface. Every cell is neutral and has one dopant, so in an interior too the dopants form a sheet. Its carriers can pass to the other side, 1 to 2 nm away, so that reference isn't a bulk crystal's at a set Fermi level. The shift is the doped cell's barrier for electrons less the clean cell's, from the electrostatic potential at the deep atoms of each side, so that it includes any band bending in the first 1 to 2 nm. The barrier for holes changes by as much the other way. A barrier lies between the Fermi level and a band edge of bulk Si₀.₅Ge₀.₅, and is negative where the Fermi level is in that band. F was also tried in place of Ge, Ni or Si, with DFT only where the potential put that near the lowest. Sites that replace different atoms are compared at the chemical potentials that the crystals Si, Ge and Ni₂SiGe set.", "warnings": ["Some of these results are doubtful; see the notes after them."], "dopant_density_in_1e14_per_cm2": 1.62, "segregation_energy_eV": {"from the interior of Si₀.₅Ge₀.₅": {"r2SCAN": -1.15, "HSE06": -1.12}, "from the interior of NiSi₀.₅Ge₀.₅": {"r2SCAN": -2.14, "HSE06": -2.34}}, "electron_barrier_shift_eV": {"r2SCAN": 0.05, "HSE06": 0.05}, "lowest_site_at_the_interface": {"relaxed_in": "r2SCAN", "place": "the interface", "sort": "as an interstitial", "height_over_the_boundary_A": -1.2, "neighbours": "1 Si at 1.65 Å"}, "partition_energy_eV": {"inside NiSi₀.₅Ge₀.₅ less inside Si₀.₅Ge₀.₅": {"r2SCAN": 0.99, "HSE06": 1.21}}, "barriers_eV": {"r2SCAN": {"clean": {"for electrons": 0.54, "for holes": 0.06}, "doped": {"for electrons": 0.59, "for holes": 0.01}}, "HSE06": {"clean": {"for electrons": 0.73, "for holes": 0.19}, "doped": {"for electrons": 0.78, "for holes": 0.14}}}, "at_a_lower_density_in_r2SCAN": {"dopant_density_in_1e14_per_cm2": 0.81, "segregation_energy_eV": {"from the interior of Si₀.₅Ge₀.₅": -0.94, "from the interior of NiSi₀.₅Ge₀.₅": -2.23}, "electron_barrier_shift_eV": 0.02, "neighbours_at_the_interface": "1 Si at 1.65 Å"}, "over_all_sorts_of_site_in_r2SCAN": {"lowest_sort": {"at the interface": "in place of Si", "inside Si₀.₅Ge₀.₅": "as an interstitial", "inside NiSi₀.₅Ge₀.₅": "in place of Ni"}, "segregation_energy_eV": {"from the interior of Si₀.₅Ge₀.₅": -1.24, "from the interior of NiSi₀.₅Ge₀.₅": -1.47}, "electron_barrier_shift_eV": 0.12}, "sites": [{"relaxed_in": "r2SCAN", "place": "the interior of Si₀.₅Ge₀.₅", "sort": "as an interstitial", "height_over_the_boundary_A": -16.9, "neighbours": "1 Si at 1.77 Å", "counts_as_the_interface": false, "energy_eV": {"r2SCAN": 1.19}, "raises_the_upper_ends_levels_against_the_lowers_by_eV": {"r2SCAN": -0.31}}, {"relaxed_in": "r2SCAN", "place": "the interior of Si₀.₅Ge₀.₅", "sort": "as an interstitial", "height_over_the_boundary_A": -16.6, "neighbours": "2 Si at 1.76 to 1.79 Å", "counts_as_the_interface": false, "energy_eV": {"r2SCAN": 1.15, "HSE06": 1.12}, "raises_the_upper_ends_levels_against_the_lowers_by_eV": {"r2SCAN": 0.72}}, {"relaxed_in": "r2SCAN", "place": "the interface", "sort": "as an interstitial", "height_over_the_boundary_A": -1.8, "neighbours": "1 Si at 1.65 Å", "largest_move_of_another_atom_A": 0.8, "counts_as_the_interface": true, "energy_eV": {"r2SCAN": 0.15}, "electron_barrier_shift_eV": {"r2SCAN": -0.02}}, {"relaxed_in": "r2SCAN", "place": "the interface", "sort": "as an interstitial", "height_over_the_boundary_A": -1.3, "neighbours": "2 Si at 1.77 to 1.84 Å", "counts_as_the_interface": true, "energy_eV": {"r2SCAN": 0.04, "HSE06": -0.03}, "electron_barrier_shift_eV": {"r2SCAN": -0.19, "HSE06": -0.23}}, {"relaxed_in": "r2SCAN", "place": "the interface", "sort": "as an interstitial", "height_over_the_boundary_A": -1.2, "neighbours": "1 Si at 1.65 Å", "counts_as_the_interface": true, "energy_eV": {"r2SCAN": 0.0, "HSE06": 0.0}, "electron_barrier_shift_eV": {"r2SCAN": 0.05, "HSE06": 0.05}}, {"relaxed_in": "r2SCAN", "place": "the interface", "sort": "as an interstitial", "height_over_the_boundary_A": -0.5, "neighbours": "1 Si at 1.63 Å", "largest_move_of_another_atom_A": 0.8, "counts_as_the_interface": true, "energy_eV": {"r2SCAN": 0.25}, "electron_barrier_shift_eV": {"r2SCAN": 0.07}}, {"relaxed_in": "r2SCAN", "place": "the first atomic layer of NiSi₀.₅Ge₀.₅", "sort": "in place of Si", "height_over_the_boundary_A": 0.0, "neighbours": "1 Si at 1.69 Å", "replaces_atom": 129, "moved_off_that_site_A": 0.9, "counts_as_the_interface": true, "energy_eV": {"r2SCAN": -0.05}, "electron_barrier_shift_eV": {"r2SCAN": 0.07}}, {"relaxed_in": "r2SCAN", "place": "the first atomic layer of NiSi₀.₅Ge₀.₅", "sort": "in place of Si", "height_over_the_boundary_A": 0.2, "neighbours": "1 Ge at 1.81 Å", "replaces_atom": 129, "moved_off_that_site_A": 1.2, "counts_as_the_interface": true, "energy_eV": {"r2SCAN": -0.08, "HSE06": -0.05}, "electron_barrier_shift_eV": {"r2SCAN": 0.12, "HSE06": 0.15}}, {"relaxed_in": "r2SCAN", "place": "the interior of NiSi₀.₅Ge₀.₅", "sort": "as an interstitial", "height_over_the_boundary_A": 7.3, "neighbours": "1 Si at 1.65 Å and 1 Ni at 2.02 Å", "largest_move_of_another_atom_A": 0.7, "counts_as_the_interface": false, "energy_eV": {"r2SCAN": 2.14, "HSE06": 2.34}}, {"relaxed_in": "r2SCAN", "place": "the interior of NiSi₀.₅Ge₀.₅", "sort": "as an interstitial", "height_over_the_boundary_A": 7.6, "neighbours": "1 Si at 1.65 Å and 1 Ni at 2.00 Å", "largest_move_of_another_atom_A": 0.7, "counts_as_the_interface": false, "energy_eV": {"r2SCAN": 2.16}}, {"relaxed_in": "r2SCAN", "place": "the interior of NiSi₀.₅Ge₀.₅", "sort": "in place of Ni", "height_over_the_boundary_A": 8.5, "neighbours": "2 Si at 1.80 to 1.92 Å", "replaces_atom": 131, "moved_off_that_site_A": 0.9, "counts_as_the_interface": false, "energy_eV": {"r2SCAN": 1.38}}], "change_in_an_electrons_potential_energy": {"about": "In r²SCAN, with the dopant on that lowest site: the median over the other atoms in slices of 4 Å, against the deep atoms of Si₀.₅Ge₀.₅.", "height_over_the_boundary_A": [-29, -25, -22, -19, -14, -10, -6, -2, 2, 6, 10, 14, 16], "eV": [0.0, 0.0, 0.0, 0.0, 0.0, 0.0, 0.01, -0.02, -0.06, -0.04, -0.05, -0.05, -0.05]}, "structures": {"about": "Cartesian positions in Å, both relaxed in r²SCAN. The doped one has the lowest site at the interface, and began from PET-MAD's relaxed structure. Atoms count from 1.", "cell": [[5.5488, 5.5488, 0.0], [-5.5488, 5.5488, 0.0], [0.0, 0.0, 60.2938]], "boundary_z": 37.36, "held_atoms": [1, 2, 3, 5, 17, 18, 19, 21, 33, 34, 35, 36, 37, 38, 39, 40, 147, 148, 149, 150, 151, 152, 153, 154, 171, 172, 173, 174, 175, 176, 177, 178], "clean": ["Si -1.590 3.885 7.855", "Ge 1.138 6.714 7.809", "Si -0.009 8.303 9.163", "Si -1.347 6.919 10.535", "Ge -2.717 5.565 9.111", "Ge -4.166 4.169 10.511", "Si -0.037 11.057 11.913", "Si -1.368 9.674 13.301", "Ge -2.756 8.297 11.906", "Ge 1.344 1.359 13.294", "Si -0.036 2.744 14.689", "Si 4.181 6.907 16.076", "Ge 2.797 5.523 14.682", "Ge 1.349 4.136 16.073", "Si -0.036 5.521 17.464", "Ge -2.752 2.748 17.463", "Si -1.590 9.435 7.854", "Ge 1.139 1.164 7.810", "Si -0.009 2.753 9.164", "Si -1.348 1.370 10.536", "Ge 2.831 5.565 9.110", "Ge 1.383 4.169 10.510", "Si -0.037 5.508 11.912", "Si -1.368 4.126 13.301", "Ge 2.793 8.297 11.907", "Ge 1.344 6.908 13.294", "Si -0.036 8.292 14.689", "Si -1.368 6.907 16.076", "Ge -2.752 5.523 14.682", "Ge 1.349 9.684 16.073", "Si 5.512 5.521 17.464", "Ge -2.752 8.297 17.463", "H -2.657 2.882 7.624", "H -1.137 4.275 6.495", "H 0.102 5.608 7.579", "H 1.543 7.179 6.412", "H -2.655 8.431 7.624", "H -1.137 9.824 6.493", "H -5.445 5.607 7.578", "H 1.546 1.631 6.413", "Si -1.367 4.136 18.853", "Ge 1.347 6.911 18.852", "Si -0.037 8.299 20.242", "Si -1.368 6.912 21.629", "Ge -2.753 5.524 20.241", "Ge 1.348 9.687 21.631", "Si 5.511 5.527 23.019", "Si -1.368 9.689 24.408", "Ge -2.752 8.299 23.020", "Ge 1.347 1.365 24.409", "Si -0.036 2.755 25.797", "Si -1.370 1.367 27.179", "Ge 2.793 5.524 25.797", "Ge 1.348 4.139 27.194", "Si -0.043 5.535 28.571", "Ge -2.749 2.747 28.579", "Si -1.367 9.684 18.853", "Ge 1.347 1.362 18.852", "Si -0.037 2.750 20.242", "Si -1.368 1.363 21.629", "Ge 2.796 5.524 20.241", "Ge 1.348 4.138 21.631", "Si -0.038 5.527 23.019", "Si -1.368 4.140 24.408", "Ge -2.752 2.750 23.020", "Ge 1.347 6.914 24.409", "Si -0.036 8.304 25.797", "Si -1.370 6.916 27.179", "Ge -2.756 5.525 25.797", "Ge 1.348 9.688 27.194", "Si 5.505 5.535 28.571", "Ge -2.749 8.296 28.579", "Si -1.367 4.146 29.961", "Ge 1.342 6.914 29.967", "Si -0.027 8.324 31.353", "Si -1.376 6.922 32.689", "Ge -2.772 5.510 31.353", "Ge 1.355 9.680 32.797", "Si 5.473 5.579 34.106", "Si -1.346 9.719 35.506", "Ge -2.712 8.254 34.162", "Ge 1.330 1.344 35.553", "Ge 2.514 5.207 36.939", "Si -1.367 9.695 29.961", "Ge 1.342 1.365 29.967", "Si -0.027 2.775 31.354", "Si -1.376 1.373 32.690", "Ge 2.777 5.510 31.353", "Ge 1.355 4.131 32.797", "Si -0.076 5.579 34.106", "Si -1.345 4.170 35.506", "Ge -2.712 2.705 34.162", "Ge 1.329 6.893 35.553", "Si 0.126 8.510 36.950", "Ge -3.035 5.207 36.939", "Ni 1.538 3.788 38.689", "Ni -1.284 6.700 40.695", "Ni 1.530 6.017 40.665", "Ni -1.062 8.659 39.070", "Si -2.990 7.413 39.230", "Ge 3.211 4.427 40.534", "Si 0.555 8.156 40.624", "Ge -0.123 5.308 39.091", "Ni 1.555 3.832 42.319", "Ni -1.299 6.717 43.904", "Ni 1.560 6.010 43.958", "Ni -1.167 8.699 42.245", "Si -2.988 7.287 42.316", "Ge 3.292 4.428 43.939", "Si 0.515 8.112 43.940", "Ge -0.180 5.383 42.304", "Ni 1.538 9.337 38.689", "Ni 4.265 6.700 40.695", "Ni -4.019 6.016 40.665", "Ni -1.062 3.110 39.070", "Si 2.559 7.413 39.230", "Ge -2.337 4.427 40.534", "Si 0.555 2.607 40.624", "Ge -0.123 10.857 39.092", "Ni 1.555 9.380 42.319", "Ni 4.250 6.717 43.904", "Ni -3.989 6.010 43.958", "Ni -1.167 3.150 42.245", "Si 2.561 7.287 42.317", "Ge -2.257 4.428 43.939", "Si 0.515 2.564 43.940", "Ge 5.369 5.383 42.304", "Si 0.126 2.961 36.950", "Si -1.284 6.764 37.699", "Si 4.265 6.764 37.699", "Ni 1.523 3.834 45.580", "Ni -1.302 6.710 47.252", "Ni 1.559 6.010 47.202", "Ni -1.153 8.676 45.592", "Si -2.967 7.288 45.583", "Ge 3.282 4.439 47.228", "Si 0.526 8.109 47.226", "Ge -0.205 5.415 45.582", "Ni 1.542 3.829 48.861", "Ni -1.299 6.710 50.478", "Ni 1.558 6.006 50.496", "Ni -1.157 8.685 48.873", "Si -2.993 7.278 48.860", "Ge 3.280 4.440 50.534", "Si 0.532 8.105 50.523", "Ge -0.179 5.393 48.862", "Ni 1.543 3.827 52.151", "Ni -1.289 6.707 53.794", "Ni 1.575 6.005 53.794", "Ni -1.142 8.674 52.151", "Si -2.969 7.275 52.151", "Ge 3.293 4.431 53.794", "Si 0.537 8.106 53.794", "Ge -0.176 5.402 52.151", "Ni 1.523 9.382 45.580", "Ni 4.247 6.710 47.252", "Ni -3.990 6.010 47.202", "Ni -1.153 3.127 45.592", "Si 2.582 7.288 45.583", "Ge -2.267 4.439 47.228", "Si 0.526 2.560 47.226", "Ge 5.344 5.415 45.582", "Ni 1.542 9.377 48.861", "Ni 4.250 6.710 50.478", "Ni -3.991 6.006 50.496", "Ni -1.157 3.136 48.873", "Si 2.555 7.278 48.860", "Ge -2.269 4.440 50.534", "Si 0.532 2.556 50.523", "Ge 5.370 5.393 48.862", "Ni 1.543 9.376 52.151", "Ni 4.260 6.707 53.794", "Ni -3.974 6.005 53.794", "Ni -1.142 3.126 52.151", "Si 2.580 7.275 52.151", "Ge -2.255 4.431 53.794", "Si 0.537 2.557 53.794", "Ge 5.373 5.402 52.151"], "doped": ["Si -1.590 3.885 7.847", "Ge 1.138 6.714 7.802", "Si -0.009 8.303 9.156", "Si -1.350 6.923 10.528", "Ge -2.717 5.565 9.104", "Ge -4.169 4.173 10.503", "Si -0.041 11.062 11.904", "Si -1.374 9.682 13.292", "Ge -2.759 8.302 11.898", "Ge 1.338 1.367 13.285", "Si -0.043 2.753 14.681", "Si 4.172 6.919 16.067", "Ge 2.791 5.532 14.674", "Ge 1.340 4.147 16.064", "Si -0.046 5.534 17.454", "Ge -2.762 2.761 17.454", "Si -1.590 9.435 7.846", "Ge 1.139 1.164 7.802", "Si -0.009 2.753 9.156", "Si -1.351 1.373 10.527", "Ge 2.831 5.565 9.102", "Ge 1.379 4.173 10.502", "Si -0.040 5.513 11.904", "Si -1.374 4.133 13.292", "Ge 2.790 8.301 11.898", "Ge 1.338 6.916 13.285", "Si -0.043 8.301 14.680", "Si -1.377 6.919 16.066", "Ge -2.758 5.532 14.673", "Ge 1.340 9.696 16.064", "Si 5.503 5.534 17.455", "Ge -2.761 8.310 17.454", "H -2.657 2.882 7.617", "H -1.137 4.275 6.488", "H 0.102 5.608 7.572", "H 1.543 7.179 6.404", "H -2.655 8.431 7.616", "H -1.137 9.824 6.486", "H -5.445 5.607 7.571", "H 1.546 1.631 6.406", "Si -1.379 4.151 18.843", "Ge 1.335 6.927 18.842", "Si -0.049 8.315 20.233", "Si -1.383 6.931 21.621", "Ge -2.765 5.541 20.232", "Ge 1.333 9.706 21.622", "Si 5.495 5.548 23.007", "Si -1.386 9.714 24.397", "Ge -2.768 8.321 23.010", "Ge 1.327 1.389 24.397", "Si -0.054 2.779 25.790", "Si -1.390 1.394 27.175", "Ge 2.777 5.550 25.789", "Ge 1.329 4.166 27.184", "Si -0.066 5.568 28.553", "Ge -2.772 2.781 28.568", "Si -1.379 9.699 18.844", "Ge 1.336 1.378 18.843", "Si -0.049 2.767 20.232", "Si -1.384 1.383 21.618", "Ge 2.783 5.541 20.230", "Ge 1.333 4.158 21.621", "Si -0.053 5.547 23.011", "Si -1.386 4.162 24.399", "Ge -2.767 2.771 23.010", "Ge 1.330 6.937 24.400", "Si -0.054 8.331 25.785", "Si -1.392 6.945 27.163", "Ge -2.776 5.550 25.784", "Ge 1.325 9.719 27.183", "Si 5.485 5.563 28.570", "Ge -2.767 8.322 28.569", "Si -1.391 4.186 29.945", "Ge 1.311 6.952 29.949", "Si -0.053 8.348 31.354", "Si -1.403 6.962 32.711", "Ge -2.782 5.548 31.354", "Ge 1.337 9.711 32.786", "Si 5.439 5.626 34.060", "Si -1.317 9.785 35.499", "Ge -2.756 8.329 34.151", "Ge 1.274 1.358 35.531", "Ge 2.521 5.224 36.936", "Si -1.391 9.720 29.957", "Ge 1.326 1.396 29.962", "Si -0.047 2.819 31.331", "Si -1.404 1.413 32.646", "Ge 2.742 5.545 31.329", "Ge 1.314 4.186 32.786", "Si -0.102 5.607 34.133", "Si -1.386 4.154 35.524", "Ge -2.729 2.722 34.144", "Ge 1.342 6.931 35.571", "Si 0.308 8.716 36.993", "Ge -3.179 5.121 36.976", "Ni 1.562 3.764 38.682", "Ni -1.281 6.699 40.677", "Ni 1.530 5.985 40.635", "Ni -1.067 8.647 38.975", "Si -2.979 7.335 39.122", "Ge 3.233 4.388 40.514", "Si 0.529 8.124 40.625", "Ge -0.117 5.291 39.032", "Ni 1.572 3.817 42.287", "Ni -1.287 6.702 43.912", "Ni 1.565 5.998 43.952", "Ni -1.158 8.683 42.271", "Si -2.978 7.270 42.303", "Ge 3.290 4.420 43.937", "Si 0.529 8.103 43.937", "Ge -0.164 5.381 42.293", "Ni 1.565 9.361 38.832", "Ni 4.272 6.692 40.710", "Ni -3.991 5.994 40.642", "Ni -1.044 3.095 39.071", "Si 2.573 7.405 39.246", "Ge -2.275 4.439 40.545", "Si 0.587 2.575 40.607", "Ge -0.145 10.854 39.111", "Ni 1.560 9.366 42.304", "Ni 4.259 6.710 43.891", "Ni -3.977 6.002 43.946", "Ni -1.151 3.143 42.240", "Si 2.562 7.269 42.298", "Ge -2.250 4.418 43.926", "Si 0.533 2.560 43.925", "Ge 5.379 5.369 42.300", "Si 0.106 2.967 36.949", "Si -1.223 6.811 37.670", "Si 4.271 6.761 37.698", "Ni 1.533 3.825 45.585", "Ni -1.293 6.704 47.242", "Ni 1.564 6.007 47.208", "Ni -1.150 8.670 45.584", "Si -2.965 7.277 45.579", "Ge 3.289 4.437 47.222", "Si 0.531 8.108 47.221", "Ge -0.194 5.400 45.583", "Ni 1.546 3.824 48.858", "Ni -1.296 6.708 50.476", "Ni 1.561 6.004 50.492", "Ni -1.153 8.683 48.866", "Si -2.985 7.275 48.856", "Ge 3.284 4.437 50.530", "Si 0.533 8.104 50.521", "Ge -0.179 5.390 48.859", "Ni 1.543 3.827 52.151", "Ni -1.289 6.707 53.794", "Ni 1.575 6.005 53.794", "Ni -1.142 8.674 52.151", "Si -2.969 7.275 52.151", "Ge 3.293 4.431 53.794", "Si 0.537 8.106 53.794", "Ge -0.176 5.402 52.151", "Ni 1.533 9.376 45.575", "Ni 4.250 6.707 47.238", "Ni -3.982 6.003 47.207", "Ni -1.145 3.119 45.576", "Si 2.587 7.278 45.575", "Ge -2.260 4.427 47.220", "Si 0.528 2.552 47.225", "Ge 5.355 5.410 45.572", "Ni 1.544 9.375 48.861", "Ni 4.253 6.708 50.484", "Ni -3.987 6.006 50.492", "Ni -1.154 3.130 48.873", "Si 2.563 7.276 48.860", "Ge -2.266 4.438 50.532", "Si 0.534 2.555 50.523", "Ge 5.370 5.396 48.860", "Ni 1.543 9.376 52.151", "Ni 4.260 6.707 53.794", "Ni -3.974 6.005 53.794", "Ni -1.142 3.126 52.151", "Si 2.580 7.275 52.151", "Ge -2.255 4.431 53.794", "Si 0.537 2.557 53.794", "Ge 5.373 5.402 52.151", "F -1.504 6.979 36.058"]}, "notes_on_the_results": {"warnings": ["In r²SCAN a site at the interface is only 0.04 eV over the interface's lowest and gives a shift of −0.19 eV, so the shift hangs on which is taken.", "In r²SCAN the Fermi level of the doped cell lies at or past a band edge of Si₀.₅Ge₀.₅. Carriers then limit the shift, which depends on the method's gap and the slab's thickness.", "In r²SCAN the segregation energy from Si₀.₅Ge₀.₅ changes by +0.21 eV at the lower density, so the main value isn't a lone dopant's.", "Inside NiSi₀.₅Ge₀.₅, r²SCAN puts F 0.76 eV lower in place of Ni, so the main value from there isn't counted from its lowest site."]}, "run_times": ["r²SCAN relaxation in our DFT code, 42 runs (178 to 179 atoms): 308 to 1,733 s each on 16 vCPUs (AMD EPYC).", "search of the dopant's sites with the learned potential PET-MAD (178 atoms): 775 s on 16 vCPUs (Intel Xeon).", "r²SCAN single point in our DFT code, 27 runs (2 to 179 atoms): 5 to 1,198 s each on 16 vCPUs (AMD EPYC, Intel Xeon).", "r²SCAN relaxation in our DFT code, 11 runs (179 to 357 atoms): 300 to 1,158 s each on 32 vCPUs (AMD EPYC).", "r²SCAN single point in our DFT code, 6 runs (179 to 357 atoms): 279 to 851 s each on 32 vCPUs (AMD EPYC).", "HSE06 single point in our DFT code, 6 runs (178 to 179 atoms): 487 to 897 s each on 60 vCPUs (Intel Xeon).", "HSE06 single point in our DFT code, 6 runs (178 to 179 atoms): 235 to 300 s each on 32 vCPUs (AMD EPYC).", "HSE06 single point in our DFT code (2 atoms): 6 s on 16 vCPUs (AMD EPYC).", "r²SCAN band edges of a bulk crystal in our DFT code, 2 runs (4 atoms): 8 to 9 s each on 16 vCPUs (AMD EPYC).", "HSE06 band edges of a bulk crystal in our DFT code (4 atoms): 20 s on 16 vCPUs (AMD EPYC)."]}